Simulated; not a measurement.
{"formula": "WSi2", "space_group": "I4/mmm", "property": "optical response and colour of a metal", "method": {"name": "r²SCAN", "program": "dft", "known_error": "In our tests on 21 metals, its reflectance near 633 nm missed the measured one by 4 percentage points in the median, but by 19 to 28 in copper, TiN and AuAl₂, and in an earlier test by 38 in VN."}, "notes": ["The spectrum is that of independent particles, without local fields or spin–orbit coupling. The free electrons' damping isn't calculated, but taken as 0.1 eV. The transitions between bands are smeared by 0.1 eV, and their lifetimes, which would smooth peaks and dips, are left out.", "A reflectance is a flat surface's at normal incidence, and the colour is that of its mirror reflection in daylight. They and ε are means over polarisations. The film is free-standing and has that mean ε, and the sunlight is AM1.5G. The sphere is far smaller than the wavelength, and a value for a range is a mean over photon energy.", "The lowest plasmon is taken as the first energy at which ε₁ rises through zero with an ε₂ under 2, or under 5 if that zero is sharp. The strongest peak of energy loss can lie far higher."], "caution": "The crystal's structure or ground state is in some doubt; see the notes after the results.", "structure": {"cell": {"a": 3.212, "c": 7.803}, "sites": [["W", "2a", 0, 0, 0], ["Si", "4e", 0, 0, 0.3349]], "relaxed_in": "r²SCAN", "starting_structure": "a measured one from the Crystallography Open Database"}, "values": {"unscreened_plasma_energy_of_free_electrons_eV": 2.72, "least_unscreened_plasma_energy_over_polarisations_eV": 2.62, "polarisation_of_plasmon_and_onset": "along c", "lowest_plasmon_eV": 0.57, "interband_onset_eV": 1.04, "width_of_clear_window_above_plasmon_eV": 0.47, "reflectance_percent": {"450 nm": 52, "550 nm": 46, "633 nm": 44, "650 nm": 44}, "permittivity_at_633_nm": {"ε1": 23, "ε2": 7.3}, "interband_ε2": {"0.5 eV": 1.7, "0.75 eV": 1.7, "1 eV": 2.2, "1.25 eV": 3.1, "1.5 eV": 5.7, "2 eV": 7.3, "3 eV": 25, "5 eV": 24}, "colour_CIELAB": {"L*": 74, "a*": 0, "b*": -6, "C*": 6}, "sunlight_absorbed_by_an_opaque_piece_percent": 57, "daylight_through_a_10_nm_film_percent": 26, "width_of_hyperbolic_range_eV": 0.0, "absorption_of_a_small_sphere_in_water_um2_per_um3": {"400 to 700 nm": 3.2, "700 to 1350 nm": 1.2}, "mean_interband_ε2_from_800_to_2500_nm": 2.8}, "measured": ["Measured: plasma energy 1.7 eV (in the basal plane, optical).", "Measured: plasma energy 1.8 eV (along c, optical)."], "ground_state": {"method": "r²SCAN", "program": "dft", "energy_above_hull_meV_per_atom": 0, "magnetic_order": "none"}, "notes_on_the_results": {"notes": ["The free electrons' plasma energy is 2.72 eV (2.6 across c and 2.9 along c). The plasmon is given for light polarised along c, where the crystal conducts best. With the transitions between bands, the lowest plasmon lies at 0.57 eV, where that polarisation's ε₁ rises through zero and ε₂, with the free electrons' part, is 4.7. With such a loss a zero counts only if its width is under a fifth of its energy, and this one's is 0.10 eV, which depends on the assumed damping. By axis, the lowest plasmons are: none under 8 eV (a zero at 0.56 eV is too damped) across c and 0.57 eV along c.", "Up to 8 eV, the mean ε₂ of the transitions between bands has local peaks of 25 at 3.0 eV and 29 at 5.4 eV. For light polarised along c, the ε₂ of the transitions between bands first reaches 1 at 1.04 eV. It stays under 1 from the plasmon up to 1.04 eV, which is a clear window of 0.47 eV.", "At 633 nm, depending on the polarisation, it reflects 41% across c and 50% along c, a contrast of 9 points.", "Between 0.5 and 5 eV, a small sphere of it in water absorbs with its most prominent peak at 0.54 eV, where its cross-section for each volume is 8.9 μm² per μm³ and ε is −2.6 + 5.4i for the polarisation that absorbs most. By 5 eV that cross-section has risen further, to 18. The sphere's plasmon needs ε₁ near −3.5 and a small ε₂.", "From 3.57 eV to 3.88 eV, ε₁ is negative for one polarisation and positive for another, and that is the widest of several such stretches. But to count as hyperbolic it has to be larger in size than ε₂ in both, and no such range is 0.05 eV wide. Within that stretch it comes nearest at 3.68 eV, where ε is 17 + 15i across c and −3.2 + 26i along c.", "The remaining notes are on the crystal's structure and ground state.", "Learned potentials relaxed some other structures of this formula and put them higher, and DFT didn't calculate them, so one may still be lower."]}, "run_times": {"this_property": ["r²SCAN single point with independent-particle optics (3 atoms, 1,600 k-points, 19 empty bands): 1.9 min on 4 vCPUs (AMD EPYC)."]}}